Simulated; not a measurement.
{"fragment": "CpH", "formula": "C5H6", "abbreviations": {"CpH": "cyclopentadiene, C5H6"}, "face": "β-Mo₂N(001)", "about": "Part of a network of reactions for the thermal atomic layer deposition of Mo2N on itself. The slab was cut from the crystal at rev-vdW-DF2's lattice (a = 4.244, c = 7.987 Å), and is 10.3 Å thick, with its lowest 67% of atoms held and Mo and N outermost. In rev-vdW-DF2 it had the lowest surface energy of 12 endings with the film's own formula, of 8 low-index faces that aren't polar, each in its smallest cell. In rev-vdW-DF2's tests of this slab with Cl, CO and an adatom, a finer k-mesh than the energies' moved an energy of adsorption by up to 0.03 eV (1.3%), a wider cell (where the site was the same) by 0.01 eV (0.4%), and more held layers by 0.01 eV (0.6%), where the percentages are of those energies' mean size. In rev-vdW-DF2 3.5% of the bulk crystal's phonon modes are imaginary, down to 125i cm⁻¹, so it may distort, though this slab didn't. By that functional's static energies this ending would take up more N wherever the film is stable, so a lone fragment here binds to a face that would probably be partly covered. Vibrations are taken on a rigid slab, so by the reduced mass the stretch of a bond to one of its N, other than H's, can be a quarter or more too low. The film is taken to be this form of the crystal, though it may grow in another, or be amorphous.", "method": "Plane-wave PAW DFT. rev-vdW-DF2 made the structures and vibrations, from starts that learned potentials proposed, and r²SCAN+rVV10, optB88-vdW and RPBE are single points on those structures. optB88-vdW is close kin to rev-vdW-DF2, so their agreement shows little, and RPBE has no dispersion, so it binds large fragments too weakly. A star marks what is adsorbed. Each fragment is alone in its cell on a clean face, where a film that grows is crowded and rough. Energies are electronic, with no zero-point energy unless they say so. The slab is Mo72N36, with its lowest 72 atoms held, in a cell of 1.08 nm² by 27.5 Å, with a dipole correction. Its k-mesh is 2×2 shifted for structures and 3×3 shifted for energies, which are extrapolated from a Gaussian smearing of 0.2 eV. Each energy had a search for lower electronic states. rev-vdW-DF2's also tested for a magnet, and the other methods have spin only where it found one. Free molecules and solids were relaxed in rev-vdW-DF2 too, in cells and meshes of their own, and each method has one cutoff for them and the slab. Atoms count as bonded within 1.22 times the sum of their covalent radii plus 0.1 Å, and hollows of different stacking aren't told apart. Wavenumbers are with the slab held still, so by the reduced mass the stretch of a bond to one of its atoms is too low, by up to about half where that atom is much the lighter.", "search": "The learned potential PET-MAD relaxed 112 starts, which were made by docking it at random sites. It then tried 96 changes to the lowest. Another learned potential relaxed 144 more starts. DFT relaxed 2 of the proposed structures.", "known_errors": ["Against 9 binding energies of H, O and small molecules on Ru, Rh and Ir, derived from measurements, the mean absolute error was 0.33 eV (29% of the mean size) in rev-vdW-DF2, 0.49 (43%) in r²SCAN+rVV10, 0.33 (29%) in optB88-vdW and 0.29 (25%) in RPBE. In rev-vdW-DF2, all of them were too strong. RPBE's error is mostly that of NH₃ and two alkanes, which it binds too weakly or not at all. In rev-vdW-DF2, 7 differences between them of over 0.2 eV (0.61 on average) were 25% off, and 100% had the right sign. So rev-vdW-DF2 missed our pass mark (0.2 eV and 25%, with differences under 50% off and 85% right in sign). Trends between faces are barely tested. No measured case had a halogen, a precursor or a large ligand, or was on Mo or a compound.", "A random 75 early fragments were searched again, about three times as hard and from another seed. In rev-vdW-DF2 that found a state over 0.1 eV lower (3% of a mean formation energy) in 6 of them, by at most 0.8 eV. The larger ones among them had had about 50 to 65 starts on PET-MAD, where later ones have 112."], "first_starts_that_became_something_else_on_PET-MAD": {"cyclo[CH(CH)CH2CHCH]*": 1}, "adsorption_energy_eV": {"reaction": "CpH(g) → CpH*", "rev-vdW-DF2": -2.72, "r²SCAN+rVV10": -2.99, "optB88-vdW": -2.61, "RPBE": -1.18, "range": "1.81 eV, 76% of their mean size (0.38 eV without RPBE)", "signs": "agree"}, "formation_energy_eV": {"reaction": "5 CH4(g) → CpH* + 7 H2(g)", "rev-vdW-DF2": 3.28, "r²SCAN+rVV10": 3.77, "optB88-vdW": 3.36, "RPBE": 5.32, "range": "2.04 eV, 52% of their mean size (0.49 eV without RPBE)", "signs": "agree"}, "desorption": {"about": "Whole, by detailed balance with an ideal gas, assuming that every collision sticks with no barrier, on 15 sites a nm². It may react sooner. The adsorbate's atoms vibrate harmonically on a rigid slab, with imaginary modes and those under 50 cm⁻¹ raised to that, which understates the entropy of what is loosely bound.", "°C": [200, 300, 400], "rev-vdW-DF2_zero_point_change_on_adsorbing_eV": -0.02, "free_energy_of_adsorption_at_10_Pa_eV": {"rev-vdW-DF2": [-1.34, -1.05, -0.76], "r²SCAN+rVV10": [-1.61, -1.32, -1.03], "optB88-vdW": [-1.23, -0.94, -0.65], "RPBE": [0.2, 0.5, 0.79]}, "log10_rate_constant_per_s": {"rev-vdW-DF2": [-10.3, -5.3, -1.7], "r²SCAN+rVV10": [-13.2, -7.6, -3.8], "optB88-vdW": [-9.2, -4.3, -0.9], "RPBE": [6.1, 8.3, 9.8], "range": [19.3, 15.9, 13.6], "range_without_RPBE": [4.0, 3.3, 2.9]}}, "in_rev-vdW-DF2": {"bonded": "C to 2 Mo (×2); H to 1 Mo (×2); C to 1 Mo (×2)", "bonds_to_the_slab_Å": {"C1–Mo(s)": [2.31, 2.35], "H2–Mo(s)": [2.12], "C3–Mo(s)": [2.29, 2.38], "H4–Mo(s)": [2.11], "C5–Mo(s)": [2.23], "C10–Mo(s)": [2.22]}, "own_bonds_Å": {"C1–H2": 1.14, "C1–C3": 1.48, "C3–C5": 1.46, "C5–C7": 1.53, "C1–C10": 1.47, "C7–C10": 1.53}, "bader_charge_e": -0.93, "bader_charges_e": {"C1": -0.28, "C3": -0.28, "C5": -0.21, "C7": 0.06, "C10": -0.2}, "work_function_eV": {"clean": 4.15, "with_it": 3.87}, "d_band_centre_of_the_bonded_atoms_when_clean_eV": -0.3, "largest_move_of_a_slab_atom_Å": 0.17, "wavenumbers_cm-1": "165 177 242 297 337 373 435 558 689 707 767 799 872 906 908 946 954 1000 1045 1050 1116 1153 1192 1230 1277 1287 1421 2515 2540 2867 2941 3042 3056", "poses_and_their_eV_above_it_on_the_structures_mesh": [["C to 2 Mo (×2); H to 1 Mo (×2); C to 1 Mo (×2)", 0.0], ["C to 1 Mo (×5); H to 1 Mo", 0.59]], "structure_Å": "C1 0.00 0.00 1.46; H2 0.56 -0.93 1.81; C3 -1.48 0.01 1.48; H4 -2.05 -0.94 1.75; C5 -1.95 1.27 2.05; H6 -2.89 1.30 2.61; C7 -0.72 1.97 2.65; H8 -0.69 1.79 3.74; H9 -0.73 3.06 2.51; C10 0.48 1.29 1.98; H11 1.44 1.32 2.50; Mo(s) 0.70 1.49 -0.21; Mo(s) 0.71 -1.38 -0.26; Mo(s) -2.21 -1.38 -0.31; Mo(s) -2.17 1.46 -0.15"}, "run_times": ["a search for a fragment's poses with the learned potential PET-MAD (119 atoms): 1,067 s on 16 vCPUs (Intel Xeon).", "relaxations with a learned potential, and not DFT (119 atoms): 20 s on one shared H100.", "rev-vdW-DF2 relaxation of a slab, 3 runs (108 to 119 atoms): 56 to 328 s each on 16 vCPUs (AMD EPYC, Intel Xeon).", "rev-vdW-DF2 single point on a slab, with a search for lower electronic states, 3 runs (108 to 119 atoms): 31 to 1,487 s each on 16 vCPUs (AMD EPYC, Intel Xeon).", "r²SCAN+rVV10 single point on a slab, with a search for lower electronic states, 2 runs (108 to 119 atoms): 207 to 227 s each on 16 vCPUs (AMD EPYC).", "optB88-vdW single point on a slab, with a search for lower electronic states, 2 runs (108 to 119 atoms): 95 to 110 s each on 16 vCPUs (AMD EPYC, Intel Xeon).", "RPBE single point on a slab, with a search for lower electronic states, 2 runs (108 to 119 atoms): 61 to 122 s each on 16 vCPUs (AMD EPYC, Intel Xeon).", "rev-vdW-DF2 force constants of an adsorbate by finite differences in the DFT code, 2 runs (119 atoms): 1,050 to 1,397 s each on 16 vCPUs (Intel Xeon)."]}